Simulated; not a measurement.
{"formula": "HgIn6Te4", "space_group": "P-1", "property": "electric field gradients and quadrupole couplings", "method": {"name": "r²SCAN+rVV10", "program": "dft", "known_error": "These runs use's own PAW data, which differ from the ground state's."}, "notes": ["The gradients are for atoms at rest. Vzz is the tensor's principal value of largest size. A coupling is the size of eQVzz/h, for the isotope's tabulated quadrupole moment Q (Stone, IAEA, INDC(NDS)-0833, 2021). A site's number counts its element's sites in the structure's order.", "Spin–orbit coupling is left out, which can move the gradients at and beside Hg, In and Te. In our tests it moved some heavy elements' by next to nothing, and Bi's in Bi₂Se₃ by over half.", "We haven't compared a gradient at Hg with measurement, so the known error doesn't cover it."], "structure": {"cell": {"a": 6.362, "b": 6.349, "c": 8.645, "alpha": 95.02, "beta": 103.96, "gamma": 95.98}, "sites": [["Hg", "1a", 0, 0, 0], ["In", "2i", 0.1989, 0.9772, 0.3382], ["In", "2i", 0.315, 0.5261, 0.6685], ["In", "2i", 0.3175, 0.6836, 0.014], ["Te", "2i", 0.1857, 0.4732, 0.308], ["Te", "2i", 0.319, 0.036, 0.7001]], "relaxed_in": "r²SCAN+rVV10", "starting_structure": "a calculated one from the Alexandria database"}, "values": {"sites": {"Hg": {"Vzz_1e21_V_per_m2": -36.3, "asymmetry": 0.66, "Vzz_axis": "at 39° to its shortest bond (to In)", "isotope": "201Hg", "quadrupole_coupling_size_MHz": 340, "highest_NQR_line_MHz": 182}, "In1": {"Vzz_1e21_V_per_m2": -6.07, "asymmetry": 0.27, "isotope": "115In", "quadrupole_coupling_size_MHz": 113, "highest_NQR_line_MHz": 18.8}, "In2": {"Vzz_1e21_V_per_m2": -5.35, "asymmetry": 0.25, "isotope": "115In", "quadrupole_coupling_size_MHz": 99.8, "highest_NQR_line_MHz": 16.5}, "In3": {"Vzz_1e21_V_per_m2": -11.3, "asymmetry": 0.55, "isotope": "115In", "quadrupole_coupling_size_MHz": 210, "highest_NQR_line_MHz": 34.2}, "Te1": {"Vzz_1e21_V_per_m2": -10.1, "asymmetry": 0.43}, "Te2": {"Vzz_1e21_V_per_m2": -9.75, "asymmetry": 0.55}}}, "ground_state": {"method": "r²SCAN+rVV10", "program": "dft", "energy_above_hull_meV_per_atom": 98, "magnetic_order": "none"}, "notes_on_the_results": {"notes": ["At In1, In2, In3, Te1 and Te2, a coarser mesh of k-points may change the gradient by up to a quarter, or by 0.04 × 10²¹ V/m² where it is small."]}, "run_times": {"this_property": ["r²SCAN+rVV10 single point with electric field gradients (11 atoms, 600 k-points): 1.9 min on 16 vCPUs (Intel Xeon).", "r²SCAN+rVV10 single point with electric field gradients on a coarser k-mesh as a check (11 atoms, 280 k-points): 65 s on 4 vCPUs (Intel Xeon).", "Together these used 35 vCPU-minutes."]}}